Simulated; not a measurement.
{"formula": "Ba2OTe", "space_group": "Cmcm", "property": "lattice thermal conductivity", "of": {"temperature_K": 600}, "method": {"name": "the phonons' Boltzmann equation with three-phonon, four-phonon and isotope scattering, and wave-like tunnelling between branches, on forces from r²SCAN+rVV10", "program": "The DFT code, phono3py 4.13 and FourPhonon 1.3, with our own scripts for the force constants", "known_error": "In our tests near 300 K, some in PBEsol, crystals that were too anharmonic for this method or had imaginary modes came out at 0.3 to 4 times the measured value."}, "notes": ["The crystal is taken as perfectly ordered, and any mixing of its elements on one kind of site, as in a solid solution, would usually lower the conductivity, and greatly if their masses differ widely.", "An element's sites are numbered in the order in which the structure lists them.", "Wavevectors q are in the reciprocal axes of the conventional cell. After ≡ comes the shortest equivalent one.", "The values leave out spin–orbit coupling.", "The remaining notes are on the crystal's structure and ground state.", "The gap in r²SCAN+rVV10 is typically 20 to 30% too narrow, by our tests."], "caution": "Some of these results are doubtful; see the notes after them.", "values": {"conductivity_W_per_m_K": null}, "structure": {"cell": {"a": 4.503, "b": 15.529, "c": 7.578}, "sites": [["Ba", "4a", 0, 0, 0], ["Ba", "4c", 0, 0.3102, 0.25], ["O", "4c", 0, 0.8896, 0.25], ["Te", "4c", 0, 0.6281, 0.25]], "relaxed_in": "r²SCAN+rVV10", "starting_structure": "a calculated one from the Open Quantum Materials Database"}, "ground_state": {"method": "r²SCAN+rVV10", "program": "dft", "energy_above_hull_meV_per_atom": 92, "magnetic_order": "none"}, "notes_on_the_results": {"notes": ["The conductivity isn't settled, since at 600 K the calculated widths of its phonons are on average 8.7% of their frequencies, and we trust this perturbation theory only up to 8%. The fitted force constants give no imaginary phonon.", "The solution itself came to 0.78 W/(m K), as a mean over directions. That and the figures below may be far off, and count as no values. In our tests, crystals that were too anharmonic mostly came out at 0.4 to 0.9 times their measured conductivities, but CuI at 4 times. The force constants were fitted to the forces in 140 randomly displaced supercells, with Born charges found by perturbation theory with r²SCAN.", "By direction, the solution came to 1.01 W/(m K) along a, 0.70 along b and 0.64 along c.", "The heat capacity is 1.23 MJ/(m³ K). In displacements as large as classical thermal motion's, the cubic forces are 29% of the harmonic ones. The strongest bonds set that figure, which says little of a loosely held atom. Over all the modes, most of which carry little heat, the phonons' widths are on average 8.7% of their frequencies. Four-phonon collisions make 26% of the scattering of those that carry the heat.", "Half of the heat is carried by phonons below 46 cm⁻¹, and nine tenths below 250, in a spectrum that reaches 376 and whose widest gap runs from 158 to 201. Half is carried by free paths of over 3.7 nm, in modes that hold 3.0% of the heat capacity. Half is carried by phonons that are faster than 1.7 km/s, and half by those that live longer than 2.5 ps. These medians follow whichever modes still carry the heat, so more scattering can raise them.", "By frequency, in steps of 50 cm⁻¹ from zero, the shares of the heat are 53, 27, 8, 0, 2 and 5%, with 5% above 300. By branch, counted from the lowest at each wavevector, the first 6 carry 19, 19, 9, 7, 6 and 3%, and the other 18 together 37%.", "These are the 8 modes with the largest shares of the heat on this mesh of 1,350 wavevectors, each with its number of equivalent wavevectors, its frequency, speed and lifetime, and their joint share: branch 3 at q = (0, 1/5, 0), ×2, 15 cm⁻¹, 3.4 km/s, 31 ps, 2.3%; branch 1 at q = (1/15, 1/5, 0), ×4, 11 cm⁻¹, 1.7 km/s, 60 ps, 2.2%; branch 1 at q = (1/15, 1/5, 1/9), ×8, 13 cm⁻¹, 1.6 km/s, 30 ps, 1.8%; branch 3 at q = (0, 0, 1/9), ×2, 16 cm⁻¹, 3.1 km/s, 18 ps, 1.3%; branch 2 at q = (0, 0, 1/9), ×2, 10 cm⁻¹, 1.9 km/s, 45 ps, 1.3%; branch 2 at q = (1/15, 1/5, 0), ×4, 11 cm⁻¹, 1.8 km/s, 32 ps, 1.3%; branch 1 at q = (1/15, 0, 0), ×2, 10 cm⁻¹, 2.0 km/s, 40 ps, 1.2%; branch 2 at q = (1/15, 2/5, 0), ×4, 18 cm⁻¹, 2.1 km/s, 24 ps, 1.0%. The modes nearest Γ also stand for the longer waves that the mesh misses, so their shares, and those of the lowest frequencies, depend on the mesh. The four-phonon rates are sampled at random, so the lifetime and share of a mode that is scattered mostly that way can be far off.", "It would be 38% higher without four-phonon scattering, the same with one isotope of each element, and 1% lower by relaxation times, which treat every collision as resisting the flow. Tunnelling between modes gives 23% of it, or 0.18 W/(m K), which is left out of the shares of the heat above. Our own correction for the longest sound waves, which phono3py's mesh samples poorly, gives 6% of the conductivity. In grains of 100 nm, whose walls scatter every phonon, it is 0.71 W/(m K), or 91% as much. That includes 0.18 W/(m K) of tunnelling, which was calculated again with the walls' scattering added to the modes' widths. Of the heat in those grains, tunnelling aside, half is carried below 54 cm⁻¹ and nine tenths below 263, and the lowest three branches carry 40%. With tunnelling, the conductivity within such a grain is 0.91 W/(m K) along a, 0.62 along b and 0.58 along c. Tunnelling isn't calculated again for the mean values without four-phonon scattering and with one isotope of each element, but is held at 0.18 W/(m K).", "By the fitted force constants, the lowest optical mode at Γ is 25 cm⁻¹, with 78% of its kinetic energy on Ba (50% on Ba2 and 29% on Ba1) and 22% on Te; and the lowest mode of the waves that double the cell, at the zone-boundary point q = (1, 0, 0) ≡ (0, 1, 0), is 17 cm⁻¹, moving the atoms mostly along c, with 50% of its kinetic energy on Ba (47% on Ba1) and 46% on Te. Under 40 cm⁻¹ the fit can be off by tens of cm⁻¹, and can hide a weak instability. A mode can be low because its atoms are heavy, so these shares needn't show which atom is held most loosely.", "At 600 K its phonons are strongly damped. Heat then also shifts their frequencies, which is left out, and can change the value by a third or more.", "A separate calculation of its harmonic spectrum, by frozen waves, found no imaginary mode at its own wavevectors.", "The remaining notes are on the crystal's structure and ground state.", "The crystal's relaxation began in space group Cmc2_1 with 8 atoms in the primitive cell, and ended within 0.03 Å of the higher symmetry of space group Cmcm.", "The crystal lies 92 meV per atom above another structure of this formula, a measured one (COD 1562112) in space group P4/nmm."]}, "run_times": {"this_property": ["Drawing of randomly displaced supercells: 1 s on 4 vCPUs (Intel Xeon).", "r²SCAN+rVV10 single point, 36 runs: from 24 s (24 atoms, 2×2×2 k-mesh) to 32 s (24 atoms, 8 k-points) on 4 vCPUs (Intel Xeon), summing to 17 min.", "r²SCAN+rVV10 single point, 108 runs: from 6 s (40 atoms, 4 k-points) to 35 s (40 atoms, 2×2×2 k-mesh) on 16 vCPUs, summing to 24 min.", "r²SCAN DFPT permittivity and Born charges with their ground state (8 atoms, 72 k-points, further k-points of its own for the field's response): 48 s on 16 vCPUs (Intel Xeon).", "phono3py and FourPhonon, phonon Boltzmann transport with three-phonon scattering and randomly sampled four-phonon processes, after a fit of force constants to given forces (8 atoms, 1,350 three-phonon q-points): 2.9 min on 16 vCPUs (Intel Xeon).", "Together these used 8.4 vCPU-hours."]}}